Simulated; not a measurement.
{"formula": "Ca2La5Si2", "space_group": "Cmce", "property": "relaxed structure and formation energy", "method": {"name": "r²SCAN", "program": "dft", "known_error": "On alloys and other crystals with few anions or none in our tests, it missed measured formation enthalpies by 0.05 eV per atom and volumes by 1.5% on average. Its competing phases and elements may have used any of our builds. Put on one zero, their energies agreed within 0.13 meV per atom in nine of ten, but about one magnetic run in fifty ended in another state."}, "notes": ["A learned potential took the relaxation's first steps, and DFT finished it. No distortion of lower symmetry was looked for, except any that an order of spins or orbitals brings, so the crystal may be unstable against one.", "The hull is built from a list of measured and predicted phases of these elements, in the same method. Most of those were relaxed by a learned potential and then loosely by DFT, which in a few left the potential's cell as it was.", "The states at the Fermi level are averaged over about 0.1 eV.", "A label such as La1 counts that element's sites, in the structure's order.", "The formation energy is relative to fcc Ca, double hcp La and diamond Si.", "Our list of phases has no other structure of this formula, so none was compared.", "r²SCAN can give a metal moments that are too large, or that the real one lacks, and can choose the wrong order."], "caution": "Some of these results are doubtful; see the notes after them.", "structure": {"cell": {"a": 20.781, "b": 7.86, "c": 7.855}, "sites": [["Ca", "8d", 0.2326, 0, 0], ["La", "4a", 0, 0, 0], ["La", "16g", 0.1023, 0.1821, 0.3201], ["Si", "8f", 0, 0.1107, 0.6119]], "relaxed_in": "r²SCAN", "before_relaxation": {"source": "a calculated one from the Alexandria database", "space_group": "Cmce", "cell": {"a": 20.648, "b": 7.785, "c": 7.806}, "sites": [["Ca", "8d", 0.2324, 0, 0], ["La", "4a", 0, 0, 0], ["La", "16g", 0.103, 0.1801, 0.322], ["Si", "8f", 0, 0.1118, 0.6131]]}}, "values": {"formation_energy_eV_per_atom": -0.335, "energy_above_hull_meV_per_atom": 82, "cohesive_energy_eV_per_atom": 4.02, "band_gap_eV": 0.0, "states_at_fermi_level_per_eV_per_atom": 0.82, "unenhanced_sommerfeld_coefficient_mJ_per_K2_per_mol_of_atoms": 1.92, "density_g_per_cm3": 4.3, "volume_Å3_per_atom": 35.64, "magnetic_order": "antiferromagnetic", "kind_of_order_is_decided_in_this_method": false, "net_moment_μB_per_formula_unit": 0.0, "dimensions_of_bonding": 3, "is_polar": false, "nearest_neighbours_Å": {"Si–Si": 2.47, "La–Si": 3.14, "Ca–La": 3.95}, "neighbours": {"Ca": "6 La (2 at 3.95, 2 at 3.96 and 2 at 3.98 Å) and 4 Ca (2 at 3.99 and 2 at 4.00 Å)", "La1": "4 Si (2 at 3.17 and 2 at 3.18 Å) and 8 La (4 at 3.57 and 4 at 3.59 Å)", "La2": "3 Si (1 at 3.14 and 2 at 3.18 Å), 7 La (2 at 3.57 to 3.59 and 5 at 4.02 to 4.08 Å) and 3 Ca (1 at 3.95, 1 at 3.96 and 1 at 3.98 Å)", "Si": "1 Si at 2.47 Å and 8 La (2 at 3.14, 1 at 3.17 and 5 at 3.18 Å)"}, "lowest_mixture_of_other_formulas": [{"formula": "CaLa2Si2", "space_group": "P4/mbm", "share_of_atoms": 0.556, "formation_energy_eV_per_atom": -0.751, "structure_is_by_analogy": true}, {"formula": "La", "share_of_atoms": 0.333}, {"formula": "Ca", "share_of_atoms": 0.111}], "energy_above_that_mixture_meV_per_atom": 82}, "notes_on_the_results": {"notes": ["The magnetic order is undecided, since the lowest states are too close to rank with confidence.", "In its magnetic order, a distortion shifts atoms by up to 0.03 Å, which is averaged out in the structure that is given."]}, "run_times": {"relaxation_and_ground_state": ["The learned potential PET-MAD, first guess at the structure, which DFT may not use (18 atoms): 11 s on 4 vCPUs (AMD EPYC).", "r²SCAN single point, 2 runs (18 atoms): 30 s (75 k-points, light settings) and 68 s (16 k-points, spin-polarised) on 4 vCPUs (Intel Xeon).", "r²SCAN single point, 78 runs (spin-polarised, light settings): from 37 s to 12 min (both of those: 18 atoms, 75 k-points) on 16 vCPUs, summing to 4.4 h.", "r²SCAN relaxation, 7 runs (spin-polarised): from 2.5 min (18 atoms, 75 k-points, 6 steps) to 14 min (36 atoms, 96 k-points, 2 steps) on 16 vCPUs, summing to 42 min.", "r²SCAN single point, 2 runs (18 atoms, 75 k-points, spin-polarised, light settings): 9.6 to 12 min each on 16 vCPUs (Intel Xeon).", "r²SCAN single point with band energies (36 atoms, 96 k-points, bands at 139 k-points, spin-polarised): 17 min on 16 vCPUs (Intel Xeon).", "Together these used 92 vCPU-hours."]}}